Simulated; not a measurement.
{"formula": "C8H6O4", "space_group": "P2_1/c", "property": "refractive index and optical absorption", "method": {"name": "r²SCAN+rVV10 by independent particles, moved to HSE06's gap, without excitons, local fields, phonons or spin–orbit coupling", "program": "dft", "known_error": "In our tests on three crystals of molecules or rare-gas atoms the refractive index was 6 to 9% too high, partly because their relaxed cells are denser than the measured ones."}, "notes": ["The onsets rest on HSE06's gap, which is too narrow in such crystals, and leave out excitons, which lower a real edge and so take back much of that error, or reverse it. In our two tests, that gap lay 0.3 and 0.4 eV above the measured edge of absorption.", "The remaining notes are on the crystal's structure and ground state.", "In a crystal of molecules, the gap in r²SCAN+rVV10 was typically 35 to 45% narrower than by G₀W₀ in our tests."], "structure": {"cell": {"a": 6.504, "b": 5.145, "c": 11.285, "beta": 120.21}, "sites": [["C", "4e", 0.0255, 0.0255, 0.3795], ["C", "4e", 0.1193, 0.6855, 0.0948], ["C", "4e", 0.1437, 0.6615, 0.98], ["C", "4e", 0.3909, 0.5308, 0.6128], ["H", "4e", 0.0449, 0.0441, 0.2901], ["H", "4e", 0.3979, 0.1796, 0.1068], ["H", "4e", 0.4318, 0.1165, 0.8245], ["O", "4e", 0.2445, 0.6012, 0.6695], ["O", "4e", 0.2819, 0.6395, 0.4778]], "relaxed_in": "r²SCAN+rVV10", "starting_structure": "a measured one from the Crystallography Open Database"}, "values": {"refractive_index_at_long_wavelengths": 1.76, "electronic_permittivity": 3.1, "refractive_index_at_589_nm": 1.81, "refractive_index_at_589_nm_by_polarisation": {"at 47° from a": 1.76, "along b": 1.84, "at 16° from c": 1.85}, "birefringence_at_long_wavelengths": 0.093, "birefringence_at_589_nm": 0.089, "abbe_number": 18, "onset_of_direct_absorption_at_1_per_μm_eV": 3.81, "onset_above_band_gap_eV": 0.17, "onset_of_direct_absorption_at_10_per_μm_eV": 3.95, "direct_absorption_at_589_nm_per_μm": 0, "efficiency_of_an_ideal_solar_cell_0.5_μm_thick_by_direct_absorption_percent": 0.2}, "ground_state": {"method": "r²SCAN+rVV10", "program": "dft", "energy_above_hull_meV_per_atom": 347, "magnetic_order": "none"}, "notes_on_the_results": {"notes": ["Every transition is moved up by 0.85 eV, which makes the least direct gap 3.80 eV, as in HSE06. The band gap in HSE06 is 3.65 eV, and without phonons nothing is absorbed between the two.", "The transition across r²SCAN+rVV10's least direct gap, at Γ, is weak: its Kane energy 2|p|²/m is 0.25 eV, as a mean over polarisations. The first transition at that point whose mean Kane energy is 1 eV or more lies 1.96 eV higher.", "Some polarisation reaches 1 per μm at 3.80 eV, and at 4.19 eV all of them do, a spread of 0.39 eV. The first polarisation lies along b and the last at 5° from c, 90° apart.", "Up to 11 eV, the mean ε₂, smoothed by 0.1 eV, has 7 peaks, of which the lowest in energy and the most prominent are 4.2 at 4.3 eV, 3.2 at 5.2 eV, 1.7 at 5.7 eV and 3.3 at 6.6 eV."]}, "run_times": {"this_property": ["HSE06 single point with band energies (36 atoms, 32 k-points, bands at 5 k-points): 14 s on 16 vCPUs (AMD EPYC).", "r²SCAN+rVV10 single point with independent-particle optics (36 atoms, 60 k-points, 30-point k-mesh for the optics, 145 bands, k·p interpolation between the k-points): 15 s on 16 vCPUs (AMD EPYC).", "r²SCAN+rVV10 single point with independent-particle optics (36 atoms, 60 k-points, 1 k-point for the optics, 50 empty bands): 16 s on 16 vCPUs (AMD EPYC).", "Together these used 12 vCPU-minutes."]}}